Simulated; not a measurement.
{"formula": "CuGaOS", "space_group": "P2_1/c", "property": "point defect", "of": {"defect": "Mg on Cu's site"}, "method": {"name": "r²SCAN supercell at one k-point, searched from several starting structures in PBEsol, corrected for its size, and set against HSE06's band edges", "program": "VASP 6.6.1, with our DFT code for the band edges and the permittivity, and pydefect 0.10.1 for the correction"}, "notes": ["Only the nearest neighbours are listed, so longer bonds may be left out.", "The remaining notes are on the crystal's structure and ground state.", "r²SCAN puts Cu's and Ag's filled d levels too high, so such a compound's gap is typically 0.6 to 1.1 eV too narrow, and can close."], "caution": "Some of these results are doubtful; see the notes after them.", "structure": {"cell": {"a": 8.685, "b": 5.255, "c": 5.884, "beta": 86.36}, "sites": [["Cu", "4e", 0.0231, 0.2452, 0.4938], ["Ga", "4e", 0.3911, 0.0846, 0.6725], ["O", "4e", 0.468, 0.1907, 0.3785], ["S", "4e", 0.1461, 0.5139, 0.2384]], "relaxed_in": "r²SCAN", "starting_structure": "a calculated one from the Open Quantum Materials Database"}, "values": {"host_band_gap_eV": 1.34, "stable_charges": [1, 0], "transition_levels": [{"charges": "+1/0", "above_valence_band_eV": 1.31, "below_conduction_band_eV": 0.03, "kind": "shallow donor"}], "formation_energy_with_fermi_level_at_valence_band_top_eV": {"+1": 1.39, "0": 2.69}, "formation_energy_with_fermi_level_in_mid_gap_eV": 2.06, "growth_for_these_energies": {"favours_the_defect": "most", "chemical_potentials_from_elements_at_0_K_eV": {"Mg": -3.84, "Cu": 0.0}, "in_equilibrium_with": ["the phases into which the crystal would decompose, in its place", "elemental Cu", "solid Cu₃S₂ (structure by analogy)", "solid Ga₂O₃ from the Materials Project", "solid CuGaS₂ from the Materials Project", "solid MgGa₂O₄ from OQMD"]}}, "ground_state": {"method": "r²SCAN", "program": "our DFT code", "energy_above_hull_meV_per_atom": 90, "magnetic_order": "none"}, "notes_on_the_results": {"notes": ["Charges from +1 to −1 were calculated, in a supercell of 64 atoms whose images lie 10.5 Å apart. There, at one mean-value k-point, away from Γ, VASP relaxed ten defect structures with PBEsol, and then, with r²SCAN, the best at each charge that the defect held. A relaxation stops, often at its first step in the second functional, once it is predicted to gain under 4 meV more in the first or 8 meV in the second, and that gain is counted. One that runs out of steps may have up to 50 meV left. The size correction (after Kumagai and Oba) uses a static permittivity of 8.4 to 11.0 by axis, from our DFT code's perturbation theory with r²SCAN. That functional gives this crystal a direct gap of only 0.44 eV, so the permittivity is a rough one, from a coarse k-mesh that avoids the points of high symmetry.", "Aligned by the mean electrostatic potential, HSE06's valence-band top lies 0.66 eV below r²SCAN's, and its conduction-band bottom 0.23 eV above r²SCAN's, whose gap is 0.45 eV with the supercell's settings. Unless it is said below, a deep level stays put while those edges move, so its depth changes by that edge's shift.", "The level (+1/0) is shallow: no deeper state of its electron was found by a search that began in PBEsol, and a hydrogen-like model with a calculated band mass of 0.19 free-electron masses binds it by roughly 0.03 eV.", "At a charge of +1, it has 4 S at 2.42 Å and 3 Cu at 2.73 to 2.85 Å, where Cu had 4 S at 2.28 to 2.44 Å and 3 Cu at 2.61 to 2.94 Å.", "These energies put the crystal 90 meV per atom above its competing phases of other formulas, so it is taken as level with them, which narrows the chemical potentials' range or fixes them.", "At a charge of −1 the extra electrons spread widely from each of the search's usual starting structures that settled in PBEsol, whose conduction band lies too low. So four distorted starting structures were relaxed again at a k-point where that band lies 0.62 eV higher. None gave a settled structure with those electrons localised in the gap. A DX centre isn't ruled out.", "O₂ is taken as no richer than at 1000 K and 1 bar, and all else is at 0 K. No growth is in equilibrium with so unstable a crystal. Its own atoms' chemical potentials are on average 0.09 eV higher than those that are used, and one element's may be many times that, which would shift the formation energies, but not the levels."], "on_the_method": {"known_error": "Twenty donors' levels were 0.15 eV from measured ones on average, but the seven deeper than 0.1 eV were 0.4 off and the worst 1.4; formation energies were 0.5 eV off for Schottky and Frenkel pairs, nearly all in halides, and a like calculation of neutral oxygen vacancies was 0.8 eV off."}}, "run_times": {"this_property": ["Our DFT code, r²SCAN single point (16 atoms, 36 k-points): 6 s on 4 vCPUs (AMD EPYC 9R45).", "Our DFT code, HSE06 single point (16 atoms, 75 k-points): 1.7 min on 16 vCPUs (Intel Xeon).", "Our DFT code, r²SCAN single point with band energies (16 atoms, 80 k-points, bands at 4 k-points): 20 s on 4 vCPUs (Intel Xeon).", "Our DFT code, r²SCAN DFPT permittivity and Born charges with their ground state (16 atoms, 32 k-points): 90 s on 16 vCPUs (AMD EPYC).", "Our DFT code, r²SCAN DFPT Γ-point phonons with their ground state (16 atoms, 32 k-points): 19 min on 16 vCPUs (Intel Xeon).", "pydefect, finite-size charge corrections, 9 runs: 2 to 4 s each on 4 vCPUs (AMD EPYC), summing to 27 s.", "Its runs, timed or not, include those on the perfect crystal, and any on an element, but not those behind its hull of competing phases."]}}